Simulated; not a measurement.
{"formula": "Ag2ZnSiO4", "space_group": "Pc", "property": "vacancy", "of": {"defect": "Zn vacancy", "charge": 0}, "method": {"name": "r²SCAN supercell, relaxed in a fixed cell", "program": "dft", "known_error": "In 25 pure metals the vacancy's energy was 0.3 eV from the measured one on average and up to 1.1 eV off, and five vacancies other than O's in compounds with a gap were 0.2 to 1.1 eV too low; no alloy or metallic compound was checked, and of magnetic compounds only two oxides, whose O vacancies were 0.3 and 0.9 eV too high."}, "notes": ["It is in a supercell of 64 atoms that repeats every 10.3 Å.", "In the compound the chemical potential of Zn is at most its element's, and wherever it is lower, the vacancy costs less by as much.", "Only the neutral defect was calculated, though in a crystal with a gap a charged one may cost less.", "The remaining notes are on the crystal's structure and ground state.", "r²SCAN puts Cu's and Ag's filled d levels too high, so such a compound's gap is typically 0.8 to 1.5 eV too narrow, and can close."], "caution": "Some of these results are doubtful; see the notes after them.", "structure": {"cell": {"a": 5.467, "b": 5.456, "c": 8.774, "beta": 127.51}, "sites": [["Ag", "2a", 0, 0.1995, 0], ["Ag", "2a", 0.2197, 0.2981, 0.7356], ["Zn", "2a", 0.4809, 0.1914, 0.4924], ["Si", "2a", 0.7343, 0.3115, 0.2442], ["O", "2a", 0.0648, 0.2894, 0.2816], ["O", "2a", 0.4742, 0.1536, 0.0517], ["O", "2a", 0.6248, 0.4017, 0.7112], ["O", "2a", 0.7692, 0.2069, 0.4313]], "relaxed_in": "r²SCAN", "starting_structure": "a measured one from the Crystallography Open Database"}, "values": {"formation_energy_with_its_atom_put_in_its_element_eV": 5.25, "the_same_with_no_atom_moved_eV": 6.54, "element_as": "hcp Zn (space group P6_3/mmc)", "change_of_net_moment_muB": 0.0}, "ground_state": {"method": "r²SCAN", "program": "dft", "energy_above_hull_meV_per_atom": 15, "magnetic_order": "none"}, "notes_on_the_results": {"notes": ["Relaxing moves the nearest atoms: 4 O by 0.02 to 0.29 Å outwards. The distances that shorten by 0.4 Å or more, to under 3.6 Å, are 1 Ag–O from 3.60 to 2.25 Å, 1 Ag–Si from 3.54 to 2.74 Å, 1 Ag–O from 3.71 to 2.28 Å, 1 Ag–Si from 3.49 to 2.86 Å, 1 Ag–Si from 3.31 to 2.88 Å, 1 Ag–O from 3.43 to 2.42 Å and 3 more, which may include new bonds. Further out, 2 Ag move by 0.8 to 1.7 Å.", "Some of its spins oppose each other, with up to 0.3 μB on one atom. The crystal's gap in r²SCAN is 1.05 eV, and the vacancy leaves 2.0 empty states in it, about 0.5 eV above the valence band.", "Many real oxides, nitrides and halides trap a hole on one or two anions beside a cation's vacancy, and a functional without exact exchange tends to spread it. So such a vacancy's empty levels may lie much deeper in the gap, and nothing here shows that it is a shallow acceptor.", "A learned potential (PET-OMat) gave DFT its first guess, and found no other low minimum by pushing the atoms around this vacancy. From the undistorted crystal, DFT reached the same energy. Four further starting structures for DFT had a new bond between two of the vacancy's anions. Those gave no clearly lower form. Also relaxed: the same site from a starting structure with bonded anions, 1.80 eV higher (its largest move is O's 1.00 Å, its shortest new contact is O–O at 1.52 Å and its highest filled level lies about 0.3 eV above the valence band); the same site from a starting structure with bonded anions, 1.96 eV higher (its largest move is O's 1.84 Å and its shortest new contact is O–O at 1.48 Å); the same site from a starting structure with bonded anions, 2.75 eV higher (its largest move is O's 2.12 Å, its shortest new contact is O–O at 1.51 Å and its highest filled level lies about 0.4 eV above the valence band)."]}, "run_times": {"this_property": ["The learned potential PET-OMat, relaxations of a supercell with a vacancy (63 atoms, 1 defect position): 1.8 min on 16 vCPUs (AMD EPYC).", "r²SCAN relaxation in a fixed cell, 10 runs (2×2×2 k-mesh): from 32 s (64 atoms, 7 steps) to 1.7 min (63 atoms, spin-polarised, 10 steps) on 16 vCPUs (AMD EPYC), summing to 11 min.", "r²SCAN single point, 19 runs (63 atoms, spin-polarised): from 27 s (2×2×2 k-mesh) to 76 s (24 k-points) on 16 vCPUs (AMD EPYC), summing to 12 min.", "r²SCAN single point, 2 runs (16 atoms): 11 s (32 k-points) and 22 s (96 k-points) on 4 vCPUs (AMD EPYC).", "Together these used 6.7 vCPU-hours.", "Its runs, timed or not, include those on the perfect crystal, but not any shared ones behind its element's energy."]}}